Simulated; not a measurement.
{"formula": "Sm3Si2O6Cl5", "space_group": "C2/m", "property": "vacancy", "of": {"defect": "Sm vacancy", "site": ["Sm", "8j", 0.1665, 0.248, 0.6687], "charge": 0}, "method": {"name": "r²SCAN supercell, relaxed in a fixed cell", "program": "our DFT code", "known_error": "In 25 pure metals the vacancy's energy was 0.3 eV from the measured one on average and up to 1.1 eV off, and five vacancies other than O's in compounds with a gap were 0.2 to 1.1 eV too low; no alloy or metallic compound was checked, and of magnetic compounds only two oxides, whose O vacancies were 0.3 and 0.9 eV too high."}, "notes": ["It is in a supercell of 64 atoms that repeats every 10.6 Å.", "The 4f electrons of Sm are held in the core, so a vacancy's electrons or holes can't change their number here. If they do in the real crystal, the vacancy takes less energy.", "In the compound the chemical potential of Sm is at most its element's, and wherever it is lower, the vacancy costs less by as much.", "Only the neutral defect was calculated, though in a crystal with a gap a charged one may cost less.", "An element's sites are numbered in the order in which the structure lists them.", "The remaining notes are on the crystal's structure and ground state.", "Sm is calculated as trivalent, with its 4f electrons held in the core, so their moment and levels are left out. Its PAW file is pslibrary's, regenerated with an added f projector that was set by agreement with VASP.", "Sm's empty 4f level may really lie below the conduction band, and narrow the gap.", "The gap in r²SCAN is usually too narrow, unless a real 4f level lies inside it."], "caution": "Some of these results are doubtful; see the notes after them.", "structure": {"cell": {"a": 10.64, "b": 10.579, "c": 11.913, "beta": 103.1}, "sites": [["Sm", "4e", 0.25, 0.25, 0], ["Sm", "8j", 0.1665, 0.248, 0.6687], ["Si", "8j", 0.036, 0.1445, 0.1419], ["O", "4g", 0, 0.1465, 0], ["O", "4i", 0.0464, 0, 0.1865], ["O", "8j", 0.086, 0.2155, 0.828], ["O", "8j", 0.1736, 0.2147, 0.1719], ["Cl", "4i", 0.2314, 0, 0.6684], ["Cl", "4i", 0.3157, 0, 0.0036], ["Cl", "4i", 0.3819, 0, 0.3588], ["Cl", "8j", 0.106, 0.2127, 0.4203]], "relaxed_in": "r²SCAN", "starting_structure": "a calculated one from the Materials Project"}, "values": {"formation_energy_with_its_atom_put_in_its_element_eV": 13.74, "the_same_with_no_atom_moved_eV": 15.93, "element_as": "rhombohedral Sm (space group R-3m)", "change_of_net_moment_without_4f_moments_muB": 1.0}, "ground_state": {"method": "r²SCAN", "program": "our DFT code", "energy_above_hull_meV_per_atom": 12, "magnetic_order_without_4f_moments": "none"}, "notes_on_the_results": {"notes": ["Of the sites that DFT relaxed, the cheapest is Sm2.", "Relaxing moves the nearest atoms: 2 O by between 0.09 Å inwards and 0.37 Å outwards; 2 Cl by up to 1.82 Å inwards. That counts only the distance from the site, and the whole move is up to 2.31 Å. The distances that shorten by 0.4 Å or more, to under 3.6 Å, are 1 O–Sm from 2.88 to 2.43 Å, 1 Cl–O from 3.58 to 1.65 Å, 1 Cl–Cl from 3.90 to 2.69 Å, 1 Cl–Si from 4.27 to 2.97 Å, 1 Cl–Cl from 5.42 to 3.23 Å, 1 Cl–Cl from 4.00 to 3.36 Å and 3 more, which may include new bonds.", "The crystal's gap in r²SCAN is 5.11 eV, and the vacancy leaves 1.0 empty states in it, about 0.8 eV above the valence band, and 2.0 empty states in it, about 3.6 eV above the valence band. Its filled levels lie up to about 0.3 eV above the valence band.", "Many real oxides, nitrides and halides trap a hole on one or two anions beside a cation's vacancy, and a functional without exact exchange tends to spread it. So such a vacancy's empty levels may lie much deeper in the gap, and nothing here shows that it is a shallow acceptor.", "The vacancy is set against the supercell relaxed without it, which lies 0.15 eV under the undistorted crystal. A learned potential (PET-OMat) gave DFT its first guess. It finds the crystal itself ready to distort, as DFT does, so it didn't look for other minima, and one may be lower. Eight further starting structures for DFT, on one of the sites, had a new bond between two of the vacancy's anions, or one anion moved into the empty site. One of the second kind gave the lowest form. Its lead over the other forms may include the crystal's own gain. Such a starting structure might lower another site too. Also relaxed: Sm2 from a starting structure with an anion in the empty site, 0.16 eV higher (its largest move is Cl's 2.10 Å, its shortest new contact is Cl–O at 1.67 Å and its highest filled level lies about 0.6 eV above the valence band); Sm2 from a starting structure with bonded anions, 0.22 eV higher (its largest move is Cl's 2.14 Å, its shortest new contact is Cl–O at 1.67 Å and its highest filled level lies about 0.7 eV above the valence band); Sm2 from its first guess, 0.56 eV higher (its largest move is Cl's 1.29 Å and its shortest new contact is Cl–Cl at 2.01 Å); Sm2 from a starting structure with bonded anions, 0.97 eV higher. A further site was relaxed only with that potential, which can't rule out Sm1."]}, "run_times": {"this_property": ["The learned potential PET-OMat, relaxations of a supercell with a vacancy (63 atoms, 2 defect positions): 98 s on 16 vCPUs (AMD EPYC).", "Our DFT code, r²SCAN relaxation in a fixed cell, 15 runs (6 k-points): from 19 s (64 atoms, 6 steps) to 2.2 min (63 atoms, spin-polarised, 16 steps) on 16 vCPUs, summing to 16 min.", "Our DFT code, r²SCAN single point, 25 runs: from 14 s (32 atoms, 36 k-points) to 66 s (63 atoms, 18 k-points, spin-polarised) on 16 vCPUs, summing to 14 min.", "Our DFT code, r²SCAN single point (32 atoms, 12 k-points): 20 s on 4 vCPUs (Intel Xeon).", "Together these used 8.5 vCPU-hours.", "Its runs, timed or not, include those on the perfect crystal, but not any shared ones behind its element's energy."]}}